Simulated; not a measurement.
{"film": "amorphous InGaZnO₄", "defect": "one added H", "method": "Plane-wave PAW DFT in VASP 6.6.1, with the potentials In_d, Ga_d_GW, Zn, O and H, at 450 eV, in a periodic amorphous cell of about 72 metal atoms, made self-consistent at the one k-point (¼, ¼, ¼). Each run begins with a rough one in PBEsol, which in a charged cell gives a BRMIX warning, as it starts from neutral atoms. Every run is a single point at a structure that r²SCAN relaxed in our DFT code, in a cell that a learned potential had quenched. A defect's structure is a minimum from a search about one site. It needn't be the lowest there, nor its charge the stable one. The cell has one defect for about 100 O, and a uniform background cancels any charge. Its O are matched to the perfect film's by the least movement, which also names any vacant site, and a distance from the defect is from the nearest of that site and its H. r²SCAN and LAK are meta-GGAs, and HSE06 is a screened hybrid. A quadrupole coupling, as NMR sees it, is C_Q = eQV_zz/h, where V_zz is the largest principal value in size of the electric field gradient at the nucleus, with the atoms at rest and no spin. η is that tensor's asymmetry, from 0 to 1, and near 1 the sign of C_Q means little. Q is 2.85783 for ²H, −25.58 for ¹⁷O, 772 for ¹¹⁵In, 107 for ⁷¹Ga and 122 for ⁶⁷Zn, in mb (Pyykkö, Mol. Phys. 116, 1328, 2018), the last good to 8%. The cores are frozen, so their polarisation is left out. The atoms described are any H, any hydroxyl's O, the nearest metal to any H on metal and, where electrons are trapped, the nearby metal or pair of metals whose spheres gain most s electrons in r²SCAN. Beside an H, those must also match the metals that hold the electrons in our DFT code. If that leaves no O or no metal, the most changed one is added, which is that within 4 Å whose 1s level the defect moves most, up or down. In, Ga and Zn count as bonded to O within 2.65, 2.35 and 2.5 Å, and to H within 2.45, 2.2 and 2.25, and H to O within 1.3.", "film's_making": "The film is modelled by 8 cubic, periodic and stoichiometric cells of 168 atoms, with no surface and no hydrogen of their own. A learned potential cooled each from a melt, at 10 K/ps from 1,900 to 700 K, at no pressure. r²SCAN relaxed the cells to zero pressure, though a cube keeps a shear stress of about 1 GPa, and aged them: it put a vacancy (neutral, and +2) or a proton at each O, or a hydride beside each metal atom, relaxed, undid that and relaxed again, and kept any form that was over 0.04 eV lower with no O–O or metal–metal bond. A wider search can still find lower ones. A sputtered or ALD film isn't made so, and its structure may differ.", "known_errors": "Against PySCF's r²SCAN with all electrons in 11 small molecules, the gradients at In, Ga and Zn were on average 10 to 12% too small with the usual potentials, and 2 to 4% with semicore ones, which free the next s and p shells. With either they were about 4% too small at O, and 3% too large at H. In four cells of amorphous InGaZnO₄, semicore potentials raised In's by 10%, Ga's by 9% and Zn's by 4%. No value here is corrected for that. In five defects' cells with the usual potentials, a cutoff of 600 eV or four k-points moved an element's in r²SCAN by under 1% on average. No larger cell was tried, and no second code has repeated a film.", "lab_check": "Against seven measured couplings of Zn, Ga and O in crystalline oxides and hydroxides, r²SCAN's median miss was 20%, which misses our bar of 15%, LAK's 20% and HSE06's 18%. r²SCAN's were 20 to 26% too small at three Ga, 43% at the one Zn, and up to 17% too large at three O. With semicore potentials, which we tried afterwards, its median miss was 18%. We found none at In or H, or in a film.", "series": "Quadrupole couplings: added H atoms in amorphous InGaZnO₄", "cell": {"name": "cell 1, site 77", "atoms_with_no_defect": "In24 Ga24 Zn24 O96", "side_Å": 12.93, "film's_density_g/cm³": 5.84}, "charge": "−1", "hydrogen_is": "H on metal", "atoms_within_4_Å_of_the_defect_or_described_below,_by_their_numbers_in_this_cell,_xyz_in_Å": "H 168: 0.00 0.00 0.00; Ga 34: 1.13 0.82 0.76; Ga 24: 0.71 0.17 -1.94; O 114: 1.64 -1.52 -1.24; O 121: -0.07 1.88 -1.75; O 107: 2.31 1.41 -0.58; O 102: -2.39 -1.27 0.64; O 109: 0.46 1.86 2.08; O 91: 2.32 -0.26 1.66; O 84: -0.62 -0.99 -2.67; O 144: -2.77 1.11 -0.92; Zn 71: -2.43 -0.26 -2.16; In 21: 0.07 -2.80 -1.68; Ga 46: -1.73 2.57 -1.24; Zn 49: -3.26 0.44 0.83; O 77: -0.63 -1.02 3.20; In 5: 2.94 -1.80 0.40; In 7: -1.40 -2.51 2.02; O 72: -0.49 -3.52 0.26; Zn 52: 1.53 3.01 -1.42; Zn 69: 0.53 0.62 3.57; In 15: -1.48 2.60 2.32; O 116: 1.96 0.30 -3.27; O 113: -1.64 3.59 0.30", "about_this_form": ["This form came from a search for H on metal, which usually isn't the lowest at this charge: in r²SCAN a hydroxyl beside a metal–metal bond is often lower."], "nuclei": [{"nucleus": "²H of atom 168", "is": "an H on metal", "neighbours_(and_how_many_O_each_metal_has)": "Ga at 1.59 Å (3 O), Ga at 2.07 Å (4 O); nearest O at 2.56 and 2.56 Å", "C_Q_MHz": {"r²SCAN": 0.062, "LAK": 0.065, "HSE06": 0.063}, "η": {"r²SCAN": 0.29, "LAK": 0.28, "HSE06": 0.31}}, {"nucleus": "¹⁷O of atom 121", "is": "the most changed O within 4 Å", "neighbours_(and_how_many_O_each_metal_has)": "Ga at 1.86 Å (4 O), Ga at 1.88 Å (4 O), Zn at 1.98 Å (4 O)", "from_the_defect_Å": 2.56, "in_the_perfect_film": "Ga at 1.82 Å (4 O), Ga at 1.88 Å (4 O), Zn at 1.99 Å (4 O)", "moved_from_there_Å": 0.48, "in_the_perfect_film_in_r²SCAN": {"C_Q_MHz": 5.35, "η": 0.89}, "C_Q_MHz": {"r²SCAN": 5.22, "LAK": 4.87, "HSE06": 5.37}, "η": {"r²SCAN": 0.86, "LAK": 0.91, "HSE06": 0.88}}, {"nucleus": "⁷¹Ga of atom 34", "is": "the nearest metal to an H on metal", "neighbours": "O at 1.81, 1.84 and 1.88 Å; H at 1.59 Å; nearest metal Ga at 2.81 Å", "from_the_defect_Å": 1.59, "in_the_perfect_film": "O at 1.79, 1.85, 1.87 and 1.88 Å; nearest metal Ga at 2.83 Å", "moved_from_there_Å": 1.34, "in_the_perfect_film_in_r²SCAN": {"C_Q_MHz": -21.4, "η": 0.92}, "C_Q_MHz": {"r²SCAN": 17.2, "LAK": 17.1, "HSE06": 17.8}, "η": {"r²SCAN": 0.26, "LAK": 0.27, "HSE06": 0.29}}], "other_atoms_within_4_Å": {"columns": "the atom (and its neighbours), its distance from the defect in Å, C_Q in MHz in the perfect film in r²SCAN, the same here in r²SCAN, LAK and HSE06, and η here in r²SCAN", "rows": ["Ga 24 (4 O and 1 H, was 4 O) 2.07 18.8 19.7 19.8 20.3 0.42", "O 114 (In2GaZn, was In2Ga) 2.56 4.97 4.34 4.04 4.55 0.03", "O 107 (Ga2Zn) 2.77 5.23 3.24 3.13 3.34 0.67", "O 102 (In2Zn) 2.78 3.34 3.60 3.31 3.81 0.25", "O 109 (InGaZn) 2.83 5.27 3.52 3.24 3.68 0.68", "O 91 (InGaZn) 2.87 4.29 4.85 4.55 5.03 0.17", "O 84 (In2GaZn) 2.91 1.53 1.36 1.34 1.48 0.25", "O 144 (GaZn2) 3.12 4.93 4.92 4.52 5.07 0.18", "Zn 71 (4 O) 3.26 -19.2 -18.7 -18.9 -19.6 0.61", "In 21 (5 O) 3.27 318 283 279 298 0.89", "Ga 46 (4 O) 3.33 10.0 11.0 11.1 11.7 0.30", "Zn 49 (4 O) 3.40 29.9 29.3 29.8 29.5 0.28", "O 77 (In2Zn2) 3.42 -3.35 -3.47 -3.22 -3.65 0.73", "In 5 (5 O) 3.47 -164 -197 -196 -206 0.95", "In 7 (5 O) 3.51 272 274 271 288 0.77", "O 72 (In2Ga) 3.56 4.20 4.40 4.08 4.65 0.54", "Zn 52 (4 O) 3.66 22.0 25.8 26.1 26.1 0.29", "Zn 69 (4 O) 3.66 -20.4 -23.4 -23.5 -24.5 0.61", "In 15 (6 O) 3.78 266 297 294 313 0.43", "O 116 (InGaZn) 3.82 4.14 3.56 3.35 3.71 0.81", "O 113 (InGa2Zn) 3.96 -3.41 -3.48 -3.27 -3.63 0.81"]}, "run_times": ["r²SCAN ground state, with core levels and field gradients, in VASP, 2 runs (168 to 169 atoms): 577 to 1,070 s each on 16 vCPUs (AMD EPYC).", "LAK ground state, with core levels and field gradients, in VASP (169 atoms): 922 s on 16 vCPUs (AMD EPYC).", "HSE06 ground state, with core levels and field gradients, in VASP (169 atoms): 3,138 s on 16 vCPUs (AMD EPYC)."]}